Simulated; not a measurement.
{"formula": "Ho2Re3Si5", "space_group": "P4/mnc", "property": "plasma frequency and Fermi velocity", "method": {"name": "r²SCAN", "program": "Our DFT code and BoltzTraP2 26.3.1", "known_error": "In our tests on 28 metals, its plasma frequencies missed the measured ones by 13% in the median and were mostly too high, most of all in the magnets Fe and FeSn, at 1.7 and 2.6 times the measured."}, "notes": ["BoltzTraP2 interpolated the bands from 100 irreducible k-points. The sums over the Fermi surface are at 300 K, without spin–orbit coupling. The plasma frequency is Drude's, unscreened. All electrons are taken to have one mean free path λ, which isn't calculated. Correlations that make electrons heavier are left out.", "The remaining notes are on the crystal's structure and ground state.", "Ho is calculated as trivalent, with its 4f electrons held in the core, so their moment and levels are left out. Its PAW file is pslibrary's, regenerated with an added f projector that was set by agreement with VASP.", "The ground state's values with spin–orbit coupling are our DFT code's without it, plus the changes that VASP finds in r²SCAN, since our DFT code can't add it with our PAW files that hold 4f electrons in the core."], "structure": {"cell": {"a": 10.934, "c": 5.48}, "sites": [["Ho", "8h", 0.0782, 0.2376, 0], ["Re", "4d", 0, 0.5, 0.25], ["Re", "8h", 0.3528, 0.6242, 0], ["Si", "4e", 0, 0, 0.2444], ["Si", "8g", 0.1722, 0.6722, 0.25], ["Si", "8h", 0.1861, 0.4732, 0]], "relaxed_in": "r²SCAN", "starting_structure": "a calculated one from the Materials Project"}, "values": {"plasma_frequency_eV": 2.02, "rms_fermi_velocity_1e5_m_per_s": 2.66, "resistivity_times_mean_free_path_1e-16_ohm_m2": 35.1, "lowest_plasma_frequency_eV": 1.24, "highest_plasma_frequency_eV": 3.02, "resistivity_times_mean_free_path_along_best_axis_1e-16_ohm_m2": 16.9, "resistivity_times_mean_free_path_along_worst_axis_1e-16_ohm_m2": 75.5}, "ground_state": {"method": "r²SCAN", "program": "our DFT code", "energy_above_hull_meV_per_atom": 0, "magnetic_order_without_4f_moments": "none"}, "notes_on_the_results": {"notes": ["The plasma frequency is 1.24 eV in the ab plane and 3.02 along c, with a root mean square of 2.02. On their own k-mesh, these sums have 0.36 states per eV and atom at the Fermi level.", "The resistivity times λ is 75.5 × 10⁻¹⁶ Ω m² in the ab plane and 16.9 along c, with a harmonic mean of 35.1."]}, "run_times": {"this_property": ["Our DFT code, r²SCAN single point with band energies, 5 runs (40 atoms, 72 k-points): from 30 s (bands at 21 k-points) to 2.1 min (bands at 320 k-points) on 16 vCPUs (AMD EPYC), summing to 5.7 min.", "BoltzTraP2, band interpolation and Boltzmann transport, 3 runs (40 atoms, 12 bands): from 3 s (21 irreducible k-points) to 3 s (100 irreducible k-points) on 4 vCPUs (AMD EPYC), summing to 9 s.", "Together these used 92 vCPU-minutes."]}}